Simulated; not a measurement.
{"formula": "In5Ga2", "space_group": "P4/mbm", "property": "optical response and colour of a metal", "method": {"name": "r²SCAN", "program": "dft", "known_error": "In our tests on 21 metals, its reflectance near 633 nm missed the measured one by 4 percentage points in the median, but by 19 to 28 in copper, TiN and AuAl₂, and in an earlier test by 38 in VN."}, "notes": ["The spectrum is that of independent particles, without local fields or spin–orbit coupling. The free electrons' damping isn't calculated, but taken as 0.1 eV. The transitions between bands are smeared by 0.1 eV, and their lifetimes, which would smooth peaks and dips, are left out.", "A reflectance is a flat surface's at normal incidence, and the colour is that of its mirror reflection in daylight. They and ε are means over polarisations. The film is free-standing and has that mean ε, and the sunlight is AM1.5G. The sphere is far smaller than the wavelength, and a value for a range is a mean over photon energy.", "The lowest plasmon is taken as the first energy at which ε₁ rises through zero with an ε₂ under 2, or under 5 if that zero is sharp. The strongest peak of energy loss can lie far higher. Over 8 eV ε₁ often grazes zero, so the plasmon can be many eV wide, and another zero could have counted. Its energy hasn't been tested against measurement."], "caution": "The crystal's structure or ground state is in some doubt; see the notes after the results.", "values": {"unscreened_plasma_energy_of_free_electrons_eV": 7.62, "least_unscreened_plasma_energy_over_polarisations_eV": 7.48, "polarisation_of_plasmon_and_onset": "none, as they are those of the mean ε", "lowest_plasmon_eV": 11.62, "interband_onset_eV": null, "reflectance_percent": {"450 nm": 92, "550 nm": 92, "633 nm": 92, "650 nm": 92}, "permittivity_at_633_nm": {"ε1": -46, "ε2": 14}, "interband_ε2": {"0.5 eV": 246, "0.75 eV": 127, "1 eV": 90, "1.25 eV": 51, "1.5 eV": 33, "2 eV": 13, "3 eV": 3.8, "5 eV": 1.0}, "plasmonic_quality_−ε1/ε2_at_633_nm": 3.2, "colour_CIELAB": {"L*": 97, "a*": 0, "b*": 0, "C*": 0}, "sunlight_absorbed_by_an_opaque_piece_percent": 9, "daylight_through_a_10_nm_film_percent": 14, "width_of_hyperbolic_range_eV": 0.0, "absorption_of_a_small_sphere_in_water_um2_per_um3": {"400 to 700 nm": 3.0, "700 to 1350 nm": 0.79}, "mean_interband_ε2_from_800_to_2500_nm": 96}, "structure": {"cell": {"a": 10.451, "c": 3.148}, "sites": [["In", "2c", 0, 0.5, 0.5], ["In", "8j", 0.0691, 0.2024, 0.5], ["Ga", "4g", 0.1783, 0.6783, 0]], "relaxed_in": "r²SCAN", "starting_structure": "a calculated one from the Open Quantum Materials Database"}, "ground_state": {"method": "r²SCAN", "program": "dft", "energy_above_hull_meV_per_atom": 81, "magnetic_order": "none"}, "notes_on_the_results": {"notes": ["The free electrons' plasma energy is 7.62 eV (7.7 across c and 7.5 along c). With the transitions between bands, the lowest plasmon lies at 11.62 eV, where the mean ε₁ rises through zero and ε₂, with the free electrons' part, is 0.09.", "The mean ε₂ of the transitions between bands is already over 1 at 0.3 eV, the lowest energy that is looked at, so no onset is given. A clear window, in which it stays under 1 just above the plasmon, is looked for only where the plasmon lies under 5 eV.", "The absorption of a small sphere of it in water has no strong, clear peak between 0.5 and 5 eV, but rises to 77 μm² per μm³ by 5 eV. The sphere's plasmon needs ε₁ near −3.5 and a small ε₂.", "The remaining notes are on the crystal's structure and ground state.", "Another structure of this formula, one from Alexandria in space group P-1, lies 19 meV per atom below the crystal."]}, "run_times": {"this_property": ["r²SCAN single point with independent-particle optics (14 atoms, 162 k-points, 192 bands, k·p interpolation between the k-points): 3.9 min on 4 vCPUs (Intel Xeon)."]}}